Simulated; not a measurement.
{"formula": "EuTe", "space_group": "Fm-3m", "property": "plasma frequency and Fermi velocity", "method": {"name": "r²SCAN+rVV10", "program": "The DFT code and BoltzTraP2 26.3.1", "known_error": "In our tests on 28 metals, its plasma frequencies missed the measured ones by 13% in the median and were mostly too high, most of all in the magnets Fe and FeSn, at 1.7 and 2.6 times the measured."}, "notes": ["BoltzTraP2 interpolated the bands from 256 irreducible k-points. The sums over the Fermi surface are at 300 K, without spin–orbit coupling. The plasma frequency is Drude's, unscreened. All electrons are taken to have one mean free path λ, which isn't calculated. Correlations that make electrons heavier are left out.", "These are the figures of the magnetic order that is given, and can change much with that order.", "The remaining notes are on the crystal's structure and ground state.", "r²SCAN can make the volume of a compound of divalent Eu 5% too small."], "caution": "Some of these results are doubtful; see the notes after them.", "values": {"plasma_frequency_eV": 0.94, "rms_fermi_velocity_1e5_m_per_s": 2.56, "resistivity_times_mean_free_path_1e-16_ohm_m2": 164, "spin_polarisation_of_current_percent": 100}, "structure": {"cell": {"a": 6.507}, "sites": [["Eu", "4a", 0, 0, 0], ["Te", "4b", 0.5, 0.5, 0.5]], "relaxed_in": "r²SCAN+rVV10", "starting_structure": "a measured one from the Crystallography Open Database"}, "measured": ["The measured optical gap is about 2.25 eV, at 1.8 K, by optical absorption, on a film, taken here to be of the form with space group Fm-3m (Hanamoto et al., arXiv:cond-mat/0312557, 2003).", "A measured optical gap includes the effect of vibrations, which usually narrow it, by as much as 1 eV in the widest gaps. The exciton's binding lowers it too, and only some calculations include that. It can lie above a calculated one where the gap is indirect or forbidden, or where it is read from a Tauc plot, which depends on the kind of transition that is assumed."], "ground_state": {"method": "r²SCAN+rVV10", "program": "dft", "energy_above_hull_meV_per_atom": 0, "magnetic_order": "ferromagnetic"}, "notes_on_the_results": {"notes": ["A gap has been measured in this crystal, though the bands that are used here have none. So it may really be no metal, and the results hold only for the calculated state.", "The mean plasma frequency is 0.94 eV for the majority spin and 0.01 eV for the minority spin, which add in squares. In these sums the two spins have 0.18 and 0.00 states per eV and atom. With one relaxation time, the current's spin polarisation is 100%, in favour of the majority spin.", "r²SCAN+rVV10 puts europium's filled 4f states too high, so the real crystal may be a semiconductor, with no Fermi surface.", "In this method it has few carriers, whose number rests on a slight overlap of the bands, so these figures are only rough.", "The remaining notes are on the crystal's structure and ground state.", "r²SCAN puts europium's filled 4f states too high, which often closes a gap, and then makes its magnetic order unreliable. In that functional the crystal's electrons nearly fill whole bands, so the real one may well be a semiconductor.", "Spin–orbit coupling takes the ground state's density of states at the Fermi level from 0.20 to 0.45 per eV per atom.", "r²SCAN+rVV10 can choose the wrong magnetic order in a metal."]}, "run_times": {"this_property": ["r²SCAN+rVV10 single point with band energies, 5 runs (2 atoms, 3,456 k-points, spin-polarised): from 14 s (bands at 45 k-points) to 41 s (bands at 320 k-points) on 4 vCPUs, summing to 2.2 min.", "BoltzTraP2, band interpolation and Boltzmann transport, 3 runs (2 atoms, 9 bands): from 16 s (45 irreducible k-points) to 23 s (256 irreducible k-points) on 4 vCPUs (AMD EPYC), summing to 55 s.", "Together these used 12 vCPU-minutes."]}}